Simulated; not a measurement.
{"material": "amorphous As₃₈Ge₂₇Se₃₅", "nominal_atomic_percent": {"As": 38.0, "Ge": 27.0, "Se": 35.0}, "how_its_cells_were_made": "A learned potential (a NEP) cooled 6 melts of about 100 atoms (starting temperature 1200 K) at 0.7 K/ps, under 0.3 GPa, and another, PET-MAD, annealed them. VASP, in r²SCAN+rVV10 without spin, then relaxed each glass's atoms and volume at 0 K. The melts were cooled under a load, which was chosen to bring six trial glasses near their measured densities. So fast a quench leaves more disorder than a real glass has, and the composition may really crystallise or unmix.", "cell": "Number 4 of 6. One cell's values scatter about the glass's.", "atoms_in_the_cell": {"As": 38, "Ge": 27, "Se": 35}, "structure": {"method": "A learned potential's quench, last relaxed in r²SCAN+rVV10 by our DFT code.", "cubic_cell_side_angstrom": 14.06, "positions_angstrom": {"As": [[8.52, 10.03, 7.48], [3.68, 12.13, 10.04], [10.23, 13.76, 7.09], [3.98, 3.75, 9.36], [12.44, 10.36, 6.94], [7.62, 3.6, 10.8], [7.64, 7.37, 11.68], [7.47, 12.04, 8.51], [4.73, 3.27, 7.01], [5.69, 2.19, 10.2], [10.4, 5.47, 11.01], [2.73, 7.84, 13.77], [12.06, 2.57, 11.86], [11.09, 4.49, 13.21], [7.71, 5.35, 9.09], [6.37, 1.53, 13.83], [3.57, 12.58, 14.06], [0.01, 10.33, 2.96], [1.61, 11.19, 13.68], [4.06, 13.73, 11.89], [1.25, 12.74, 9.74], [11.21, 2.63, 4.97], [11.37, 13.45, 3.3], [11.28, 3.43, 9.67], [10.01, 13.74, 1.15], [7.98, 12.62, 1.93], [0.71, 5.13, 10.93], [11.27, 13.38, 10.42], [10.14, 0.99, 11.89], [6.1, 1.41, 7.89], [9.81, 0.56, 4.85], [5.29, 5.8, 9.03], [1.36, 6.98, 9.37], [13.39, 1.5, 5.4], [6.48, 13.7, 12.24], [9.24, 2.02, 9.8], [13.05, 0.78, 9.57], [5.25, 7.37, 10.97]], "Ge": [[0.87, 6.53, 12.94], [8.27, 9.66, 11.0], [12.3, 9.82, 4.57], [4.41, 6.21, 13.02], [4.44, 13.64, 8.08], [2.78, 2.13, 5.99], [6.55, 0.54, 2.01], [1.09, 8.99, 10.82], [10.29, 11.42, 6.43], [7.16, 8.03, 13.98], [6.35, 7.61, 5.53], [3.36, 10.43, 6.49], [1.84, 8.97, 3.98], [4.09, 2.39, 0.24], [8.3, 6.09, 5.85], [0.55, 12.72, 12.11], [3.44, 6.73, 6.75], [12.64, 0.09, 7.3], [9.56, 2.11, 1.62], [13.92, 6.71, 2.26], [8.99, 7.67, 3.09], [11.12, 7.7, 4.31], [7.22, 11.83, 13.77], [3.26, 1.75, 3.57], [12.63, 6.32, 10.64], [3.03, 9.75, 12.1], [2.36, 0.62, 0.46]], "Se": [[0.43, 10.55, 9.18], [13.73, 12.24, 6.21], [2.1, 6.86, 2.96], [5.79, 9.96, 0.29], [0.69, 3.26, 6.4], [0.02, 5.07, 0.55], [11.67, 2.7, 2.58], [13.18, 8.19, 12.2], [9.36, 8.13, 0.83], [7.38, 9.19, 4.02], [4.81, 13.96, 3.48], [13.07, 8.78, 1.42], [8.17, 4.08, 7.08], [3.57, 4.0, 12.56], [3.7, 10.39, 4.02], [4.66, 6.33, 4.59], [10.3, 7.23, 6.51], [1.28, 0.92, 2.54], [9.22, 11.02, 12.72], [5.84, 12.13, 6.74], [13.2, 6.97, 8.43], [12.66, 5.92, 4.09], [4.17, 3.56, 2.31], [1.49, 8.53, 6.27], [10.35, 11.27, 3.88], [12.34, 12.1, 12.2], [0.74, 0.94, 12.84], [5.11, 8.64, 7.3], [8.96, 3.62, 13.94], [10.0, 9.6, 9.36], [5.98, 6.15, 0.77], [8.33, 5.45, 3.55], [2.55, 13.91, 6.64], [7.68, 2.35, 3.06], [6.3, 10.69, 10.18]]}}, "density": {"method": "The volume that VASP's r²SCAN+rVV10 gave after the learned potential's quench.", "known_error": "It was about 4% under the measured density in 32 chalcogenide glasses and films.", "g_per_cm3": 4.52}, "thermal_conductivity": {"method": "Calculated by the harmonic theory of Allen and Feldman, in r²SCAN+rVV10 without spin, by our plane-wave PAW DFT code. That relaxed the cell's atoms again at its volume, to 0.003 eV/Å, and found its force constants by perturbation theory, at 300 eV and Γ. They were interpolated to 4×4×4 wavevectors, with the long-ranged forces of the Born charges. A mode's diffusivity sums its couplings to the others by the heat flux, and we gave that sum's delta function a Gaussian's standard deviation of 0.47 meV, which is four spacings of the lower half of the modes. The modes have Bose–Einstein statistics, and the structure is frozen at every temperature. Anharmonicity, the long free paths of sound waves, any electrons' heat and a film's interfaces are left out.", "known_error": "It usually reads low, and it failed its check on changes. For about 35 chalcogenide glasses and films at room temperature, it gave a median of about 0.75 of the measured value, and 0.6 to 1.15 for eight in ten. Most bulk selenides read about 0.7, as did Ge₂Sb₂Te₅, the best-measured film, while one laboratory's films and two Te-rich glasses mostly read high. It followed the changes among bulk Ge–Ga–Se glasses, but among like tellurides it did worse than assuming none. Other temperatures are unchecked, and many such glasses soften or crystallise below 600 K.", "at_300_k_w_per_m_k": 0.159, "along_x_y_and_z_at_300_k_w_per_m_k": [0.171, 0.136, 0.169], "by_temperature_w_per_m_k": {"100 K": 0.14, "150 K": 0.15, "200 K": 0.155, "250 K": 0.157, "300 K": 0.159, "400 K": 0.16, "500 K": 0.161, "600 K": 0.161}}, "dielectric_response": {"method": "Perturbation theory in r²SCAN+rVV10 by our DFT code, on one shifted k-point, with the ions' part from the harmonic modes at Γ. One soft mode can dominate that part in a cell.", "known_error": "These weren't checked against measurements, and defect levels in a quenched cell's gap can inflate them. In 99 chalcogenide cells the electronic constant was a median 6% above that of a method in VASP, and the static one 9%. In this cell, the program warned that the k-points may be too few for this response.", "electronic_dielectric_constant": 9.67, "static_dielectric_constant": 13.3, "mean_born_charges_e": {"As": -0.01, "Ge": 1.95, "Se": -1.49}}, "run_times": ["r²SCAN+rVV10 relaxation, perturbation theory with a field and Allen–Feldman sums in our DFT code (100 atoms): 948 s on 16 vCPUs (AMD EPYC)."]}